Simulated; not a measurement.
{"formula": "Y6Mg23Zn", "space_group": "Fm-3m", "property": "electric field gradients and quadrupole couplings", "method": {"name": "r²SCAN", "program": "dft", "known_error": "In our tests on 74 crystals, 83 quadrupole couplings of various elements lay typically 10% from the measured ones, and within 25% four times in five, though small ones can be far off."}, "notes": ["The gradients are for atoms at rest. Vzz is the tensor's principal value of largest size. A coupling is the size of eQVzz/h, for the isotope's tabulated quadrupole moment Q (Stone, IAEA, INDC(NDS)-0833, 2021). A site's number counts its element's sites in the structure's order."], "caution": "Some of these results are doubtful; see the notes after them.", "values": {"sites": {"Y": {"Vzz_1e21_V_per_m2": null}, "Mg1": {"Vzz_1e21_V_per_m2": 0.0}, "Mg2": {"Vzz_1e21_V_per_m2": -0.73, "asymmetry": 0.05, "Vzz_axis": "along ⟨110⟩", "isotope": "25Mg", "quadrupole_coupling_size_MHz": 3.52, "highest_NQR_line_MHz": 1.06}, "Mg3": {"Vzz_1e21_V_per_m2": -0.02}, "Mg4": {"Vzz_1e21_V_per_m2": 0.33, "asymmetry": 0.0, "Vzz_axis": "along ⟨111⟩", "isotope": "25Mg", "quadrupole_coupling_size_MHz": 1.61, "highest_NQR_line_MHz": 0.483}, "Zn": {"Vzz_1e21_V_per_m2": 0.0}}}, "structure": {"cell": {"a": 14.314}, "sites": [["Y", "24e", 0.2982, 0, 0], ["Mg", "4a", 0, 0, 0], ["Mg", "24d", 0, 0.25, 0.25], ["Mg", "32f", 0.1213, 0.1213, 0.1213], ["Mg", "32f", 0.332, 0.332, 0.332], ["Zn", "4b", 0.5, 0.5, 0.5]], "relaxed_in": "r²SCAN", "starting_structure": "a guess, made by putting other elements into another crystal's structure, and relaxing or resizing it with learned potentials"}, "ground_state": {"method": "r²SCAN", "program": "dft", "energy_above_hull_meV_per_atom": 6, "magnetic_order": "none"}, "notes_on_the_results": {"notes": ["In 10²¹ V/m², Vzz comes out as −0.22 (asymmetry 0.00) at Y. That isn't given as a value, since it changes much with the k-points.", "At Mg4, a coarser mesh of k-points changes the gradient by 6%.", "At Mg3 the asymmetry comes out as 0.00, with Vzz along ⟨111⟩ (towards a neighbouring Mg), and 25Mg's coupling and highest NQR line as 0.107 and 0.032 MHz. Only Vzz is given as a value, and it shows only that the gradient is near zero, since in a metal so small a one may be mostly the k-mesh's noise."]}, "run_times": {"this_property": ["r²SCAN single point with electric field gradients (30 atoms, 5×5×5 k-mesh): 13 s on 16 vCPUs (Intel Xeon).", "r²SCAN single point with electric field gradients (30 atoms, 4×4×4 k-mesh): 13 s on 4 vCPUs (AMD EPYC).", "Together these used 4.3 vCPU-minutes."]}}